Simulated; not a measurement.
{"formula": "LiCaGaN2", "space_group": "P2_1/c", "property": "surface energy and band edges", "of": {"face": "(0 1 0)", "termination": "LiN, with CaGaN at 0.19 Å beneath it as cut"}, "method": {"name": "r²SCAN on a slab, with HSE06 for the band edges that are marked so", "program": "dft", "known_error": "In our tests on ten faces, ionisation energies were on average 0.4 eV off in HSE06 and 0.8 in r²SCAN, and up to 1.1 and 1.7 too low (MgO), and seven faces' affinities 0.3 and 0.4 eV off on average, and up to 0.9 and 1.2; the surface energy is untested."}, "notes": ["The band edges are the crystal's own, and leave out the face's states in the gap.", "The cut breaks 11.8 Ca–N (2.44 to 2.63 Å), 5.9 Ga–N (2.02 Å) and 5.9 Li–N (2.10 Å) bonds per nm², for the two new faces together.", "The slab is bare and stoichiometric. A learned potential (PET-OMat) chose its cut and starting positions, from which r²SCAN relaxed it, with its middle held. A reconstruction may have been missed.", "The remaining notes are on the crystal's structure and ground state.", "The gap in r²SCAN is typically 20 to 30% too narrow, by our tests."], "caution": "Some of these results are doubtful; see the notes after them.", "values": {"surface_energy_J_per_m2": 1.48, "ionisation_energy_eV": 3.35, "electron_affinity_eV": 0.55, "ionisation_energy_hse06_eV": 3.73, "electron_affinity_hse06_eV": 0.24, "gap_at_face_eV": 1.9, "empty_surface_states_below_conduction_bottom_eV": 0.89, "tensile_surface_stress_averaged_over_directions_N_per_m": 0.4, "outer_atoms_move_out_from_slab_middle_A": {"N": -0.13, "Li": 0.62}}, "structure": {"cell": {"a": 5.77, "b": 6.909, "c": 5.876, "beta": 90.04}, "sites": [["Li", "4e", 0.1317, 0.105, 0.0895], ["Ca", "4e", 0.4778, 0.1269, 0.7573], ["Ga", "4e", 0.1237, 0.6402, 0.0786], ["N", "4e", 0.2209, 0.1111, 0.4299], ["N", "4e", 0.2392, 0.638, 0.402]], "relaxed_in": "r²SCAN", "starting_structure": "a calculated one from the Materials Project", "slab": {"atoms": 60, "thickness_A": 20.7, "surface_cell": {"a": 5.77, "b": 5.88, "gamma": 90.0}}}, "ground_state": {"method": "r²SCAN", "program": "dft", "energy_above_hull_meV_per_atom": 0, "magnetic_order": "none"}, "notes_on_the_results": {"notes": ["The lowest of the face's empty states lies only 1.44 eV under the vacuum level, and so may reach well outside the face.", "Another cut of this face gives 1.45 J/m²."]}, "run_times": {"this_property": ["The learned potential PET-OMat, first guess at the structure, which DFT may not use (20 atoms): 10 s on 4 vCPUs (AMD EPYC).", "The learned potential PET-OMat, screening and relaxations of candidate slabs, 3 runs (at most 128 atoms): from 76 s (1 face) to 10 min (17 faces) on 16 vCPUs (AMD EPYC), summing to 13 min.", "r²SCAN relaxation in a fixed cell, 8 runs (cell with vacuum): from 15 s (40 atoms, 9 k-points, 5 steps) to 54 s (120 atoms, 6 k-points, 4 steps) on 16 vCPUs (AMD EPYC), summing to 3.8 min.", "r²SCAN single point, 9 runs (cell with vacuum): from 10 s (40 atoms, 12 k-points) to 42 s (120 atoms, 6 k-points) on 16 vCPUs (AMD EPYC), summing to 3.2 min.", "r²SCAN single point, 6 runs: from 12 s (20 atoms, 60 k-points) to 29 s (40 atoms, 9 k-points, cell with vacuum) on 4 vCPUs (AMD EPYC), summing to 1.9 min.", "r²SCAN single point with band energies, 4 runs (cell with vacuum): from 41 s (60 atoms, 12 k-points, bands at 22 k-points) to 96 s (120 atoms, 6 k-points, bands at 14 k-points) on 16 vCPUs (AMD EPYC), summing to 4.5 min.", "r²SCAN single point with band energies, 2 runs (20 atoms, bands at 1 k-point): 12 s (36 k-points) and 15 s (48 k-points) on 4 vCPUs (AMD EPYC).", "HSE06 single point, 5 runs: from 19 s (20 atoms, 48 k-points) to 60 s (80 atoms, 2 k-points, cell with vacuum) on 16 vCPUs (AMD EPYC), summing to 3.5 min.", "Together these used 7.6 vCPU-hours.", "These runs were for 4 cuts of its faces together."]}}